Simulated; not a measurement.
{"formula": "Nb4Ga2C", "space_group": "Fd-3m", "property": "Bader charges", "method": {"name": "r²SCAN, with Bader's analysis of the density", "program": "our DFT code", "known_error": "In our tests on over 100 crystals, our DFT code's and VASP's mean charges of an element differed by 0.01 e in the median, and by about 0.3 e at most, in perchlorates, where our DFT code's match a calculation with all the electrons."}, "notes": ["Sites are numbered by element in the order of the structure's list, and are given only where an element's atoms differ by 0.05 e or more.", "A Bader charge is not an oxidation state: in a salt it's usually smaller, and in an alloy it also counts how the atoms share the space.", "Our own script averages the atoms' charges, and gives any maximum of the density on a bond between two like atoms of a non-metal or metalloid to those atoms.", "Electrons between the atoms, as in an electride, count as an atom's unless the density has a maximum there."], "values": {"mean_charges_e": {"Nb": 0.91, "Ga": -0.88, "C": -1.88}, "charges_of_unlike_sites_e": {"Nb1": 0.47, "Nb2": 1.05}, "mean_basin_volumes_Å3": {"Nb": 15.0, "Ga": 16.9, "C": 12.3}}, "structure": {"origin_choice": 2, "cell": {"a": 11.931}, "sites": [["Nb", "16c", 0, 0, 0], ["Nb", "48f", 0.4315, 0.125, 0.125], ["Ga", "32e", 0.2183, 0.2183, 0.2183], ["C", "16d", 0.5, 0.5, 0.5]], "relaxed_in": "r²SCAN", "starting_structure": "a calculated one from the Alexandria database"}, "ground_state": {"method": "r²SCAN", "program": "our DFT code", "energy_above_hull_meV_per_atom": 54, "magnetic_order": "none"}, "run_times": {"this_property": ["Our DFT code, r²SCAN single point with Bader charges (28 atoms, 6×6×6 k-mesh): 32 s on 16 vCPUs (AMD EPYC)."]}}